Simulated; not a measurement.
{"formula": "InGaF4", "space_group": "C2/c", "property": "band gap", "method": {"name": "HSE06, without phonons or spin–orbit coupling, but for the values that name the coupling", "program": "dft", "known_error": "In our tests on 31 oxides and halides of Zn, Cd, Ga, In, Ge, Sn or Sb, HSE06's gap was nearly always narrower than the measured one, by 0.55 eV on average."}, "notes": ["HSE06's band edges were sought on its k-mesh, at points where the ground state's bands lie at or near their edges, and where its own levels pointed to a narrower gap. So a place that symmetry doesn't fix is usually taken from those bands, and is only rough.", "Coordinates of k are in the reciprocal axes of the conventional cell."], "values": {"band_gap_eV": 3.8, "gap_type": "indirect", "valence_top_at": "Γ", "conduction_bottom_at": "near k = (0.32, 1, 0)", "least_direct_gap_eV": 4.25, "least_direct_gap_at": "near k = (0.34, 1, 0)", "band_gap_with_spin_orbit_eV": 3.79}, "structure": {"cell": {"a": 6.898, "b": 11.805, "c": 5.873, "beta": 112.34}, "sites": [["In", "4e", 0, 0.1294, 0.25], ["Ga", "4e", 0, 0.496, 0.25], ["F", "8f", 0.0044, 0.3939, 0.5088], ["F", "8f", 0.21, 0.007, 0.6207]], "relaxed_in": "r²SCAN+rVV10", "starting_structure": "a calculated one from the Alexandria database"}, "ground_state": {"method": "r²SCAN+rVV10", "program": "dft", "energy_above_hull_meV_per_atom": 62, "band_gap_eV": 3.2, "magnetic_order": "none"}, "notes_on_the_results": {"notes": ["The gap with spin–orbit coupling is HSE06's, less the 0.01 eV that the coupling takes from the gap in r²SCAN on this structure.", "The remaining notes are on the crystal's structure and ground state.", "Another structure of this formula, one from OQMD in space group C2/c too but with its atoms arranged differently, lies 60 meV per atom below the crystal."]}, "run_times": {"this_property": ["HSE06 single point with band energies (12 atoms, 24 k-points, bands at 4 k-points): 11 s on 16 vCPUs (AMD EPYC).", "r²SCAN single point, 2 runs (12 atoms): 9 s (48 k-points) and 18 s (192 k-points) on 4 vCPUs (AMD EPYC).", "r²SCAN single point with band energies (12 atoms, 48 k-points, bands at 98 k-points): 11 s on 16 vCPUs (AMD EPYC).", "r²SCAN single point with band energies (12 atoms, 48 k-points, bands at 16 k-points): 12 s on 4 vCPUs (AMD EPYC).", "r²SCAN+SOC single point with band energies (12 atoms, 48 k-points, with a search for the band edges over many further k-points): 12 s on 16 vCPUs (AMD EPYC).", "Together these used 12 vCPU-minutes.", "Of these, the runs added for a study of the band edges with spin–orbit coupling (methods run: r²SCAN, r²SCAN+SOC) used 8.7 vCPU-minutes.", "A calculation may also rest on runs that weren't added for it."]}}